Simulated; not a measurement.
{"formula": "Ta4Nb3Ru", "space_group": "P4/mmm", "property": "plasma frequency and Fermi velocity", "method": {"name": "r²SCAN", "program": "The DFT code and BoltzTraP2 26.3.1", "known_error": "In our tests on 28 metals, its plasma frequencies missed the measured ones by 13% in the median and were mostly too high, most of all in the magnets Fe and FeSn, at 1.7 and 2.6 times the measured."}, "notes": ["BoltzTraP2 interpolated the bands from 360 irreducible k-points. The sums over the Fermi surface are at 300 K, without spin–orbit coupling. The plasma frequency is Drude's, unscreened. All electrons are taken to have one mean free path λ, which isn't calculated. Correlations that make electrons heavier are left out."], "values": {"plasma_frequency_eV": 6.26, "rms_fermi_velocity_1e5_m_per_s": 5.27, "resistivity_times_mean_free_path_1e-16_ohm_m2": 7.18, "lowest_plasma_frequency_eV": 4.0, "highest_plasma_frequency_eV": 7.13, "resistivity_times_mean_free_path_along_best_axis_1e-16_ohm_m2": 5.54, "resistivity_times_mean_free_path_along_worst_axis_1e-16_ohm_m2": 17.7}, "structure": {"cell": {"a": 3.241, "c": 13.214}, "sites": [["Ta", "2g", 0, 0, 0.1292], ["Ta", "2g", 0, 0, 0.3811], ["Nb", "1c", 0.5, 0.5, 0], ["Nb", "2h", 0.5, 0.5, 0.2539], ["Ru", "1d", 0.5, 0.5, 0.5]], "relaxed_in": "r²SCAN", "starting_structure": "a calculated one from the Alexandria database"}, "ground_state": {"method": "r²SCAN", "program": "dft", "energy_above_hull_meV_per_atom": 39, "magnetic_order": "none"}, "notes_on_the_results": {"notes": ["The plasma frequency is 7.13 eV in the ab plane and 4.00 along c, with a root mean square of 6.26. On their own k-mesh, these sums have 0.94 states per eV and atom at the Fermi level.", "The resistivity times λ is 5.54 × 10⁻¹⁶ Ω m² in the ab plane and 17.7 along c, with a harmonic mean of 7.18."]}, "run_times": {"this_property": ["r²SCAN single point with band energies, 2 runs (8 atoms, 288 k-points): 17 s (bands at 70 k-points) and 22 s (bands at 156 k-points) on 4 vCPUs (AMD EPYC).", "r²SCAN single point with band energies, 3 runs (8 atoms, 288 k-points): from 8 s (bands at 360 k-points) to 14 s (bands at 320 k-points) on 16 vCPUs (AMD EPYC), summing to 35 s.", "BoltzTraP2, band interpolation and Boltzmann transport, 3 runs (8 atoms, 10 bands): from 7 s (156 irreducible k-points) to 8 s (360 irreducible k-points) on 4 vCPUs (AMD EPYC), summing to 23 s.", "Together these used 13 vCPU-minutes."]}}